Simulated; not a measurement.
{"formula": "Yb2Cu3(TeO3)4Cl4", "space_group": "P-1", "property": "orbital make-up of the electronic states", "method": {"name": "r²SCAN+U+rVV10 (U = 3 eV on Cu), with Löwdin's projections of the states", "program": "our DFT code", "known_error": "In our tests on eleven compounds of Cr to Ni, VASP's U, which acts on other orbitals than our DFT code's, gave the d states 1 to 9 points more of the valence edge, in one made the lowest empty state another band's, and moved the d states' centre up by up to 0.4 eV and the anion's p down by up to 0.6 in the five where those were compared, while another choice of orbitals often changes a share by 10 to 60% of itself."}, "notes": ["Our DFT code projects the states on free atoms' orbitals, made orthogonal by Löwdin's method, and our own script averages over energy, so counts and shares are approximate.", "A shell's centre is the mean energy of the middle 80% of its filled states, over all its element's atoms, and its marks are the means around their 10% and 90% points. Its count includes its share of the bonds, so a formally empty shell has one too.", "What a shell has below the lowest energy that is counted, as in the 2s bands of N, O and F, is left out, so its count can be short.", "Energies are from the valence-band top, and states are counted down to −12 eV, or −17 for Te 5s. A shell may have gaps between its marks, so its centre is a mean and needn't be a level. Weight in a distant band can pull a mark far out, and the centre too.", "The U lowers the filled states of the shell that it acts on and raises the empty ones, so these figures depend on its size.", "The shares of the highest filled and the lowest empty state are means over any states that are degenerate with them. Those within 0.3 eV can differ, since a flatter band nearby can outweigh that state.", "The rest of the states lies in shells that aren't named, such as most elements' outer s, or in no orbital, as between the atoms. Most metals' empty p shells aren't projected on, so their neighbours' counts and shares take in part of that weight.", "The d shell of Yb is wide enough to take in part of the neighbours' states, so its weight in the filled states can be too high.", "These states are calculated without spin–orbit coupling, which would split Te 5p and Yb 4f.", "The remaining notes are on the crystal's structure and ground state.", "r²SCAN binds trivalent Yb too weakly, by about 0.6 eV for each Yb atom beyond its usual error, and divalent YbCl₂ by 0.4, in our tests against measurement. It also puts Yb's filled 4f levels too high, which narrows the gap of a compound of divalent Yb or closes it.", "Beside the open 4f shell of trivalent Ce, Eu or Yb, the gap in r²SCAN+U+rVV10 usually opens at the 4f levels, and was 4 to 8 times too narrow in our tests on five oxides.", "r²SCAN+U+rVV10 can choose the wrong magnetic order, or give one to a crystal that really has none."], "caution": "The crystal's structure or ground state is in some doubt; see the notes after the results.", "values": {"filled_shells": {"Yb 5d": {"electrons_per_atom": 1.1, "centre_eV": -3.57, "lower_mark_eV": -6.4, "upper_mark_eV": -1.3}, "Yb 4f": {"electrons_per_atom": 13.0, "centre_eV": -1.49, "lower_mark_eV": -2.5, "upper_mark_eV": -0.5}, "Cu 3d": {"electrons_per_atom": 9.2, "centre_eV": -3.33, "lower_mark_eV": -5.3, "upper_mark_eV": -1.4}, "Te 5s": {"electrons_per_atom": 1.4, "centre_eV": -8.38, "lower_mark_eV": -10.0, "upper_mark_eV": -1.2}, "Te 5p": {"electrons_per_atom": 1.9, "centre_eV": -4.28, "lower_mark_eV": -5.9, "upper_mark_eV": -1.3}, "Cl 3p": {"electrons_per_atom": 5.5, "centre_eV": -1.79, "lower_mark_eV": -4.2, "upper_mark_eV": -0.5}, "O 2p": {"electrons_per_atom": 5.0, "centre_eV": -2.93, "lower_mark_eV": -6.0, "upper_mark_eV": -0.8}}, "shares_within_0.3_eV_of_the_valence_band_top_percent": {"O 2p": 37, "Cl 3p": 30, "Yb 4f": 12, "Cu 3d": 10, "Te 5s": 4, "Te 5p": 4, "the rest": 2}, "shares_within_0.3_eV_of_the_conduction_band_bottom_percent": {"Yb 4f": 91, "O 2p": 6, "Te 5p": 1, "Cl 3p": 1, "the rest": 1}, "shares_of_the_highest_filled_state_percent": {"O 2p": 43, "Cl 3p": 28, "Cu 3d": 8, "Te 5s": 7, "Te 5p": 6, "Yb 4f": 5, "Yb 5d": 1, "the rest": 2}, "shares_of_the_lowest_empty_state_percent": {"Yb 4f": 94, "O 2p": 3, "Te 5p": 1, "the rest": 1}}, "structure": {"cell": {"a": 5.433, "b": 8.098, "c": 9.118, "alpha": 82.61, "beta": 91.68, "gamma": 77.81}, "sites": [["Yb", "2i", 0.3066, 0.3297, 0.0082], ["Cu", "1a", 0, 0, 0], ["Cu", "2i", 0.3983, 0.0929, 0.7031], ["Te", "2i", 0.1774, 0.6776, 0.2482], ["Te", "2i", 0.1923, 0.7354, 0.7441], ["Cl", "2i", 0.2405, 0.9599, 0.4175], ["Cl", "2i", 0.2699, 0.3537, 0.5616], ["O", "2i", 0.0311, 0.1824, 0.1133], ["O", "2i", 0.0678, 0.5221, 0.1354], ["O", "2i", 0.1227, 0.1551, 0.835], ["O", "2i", 0.3677, 0.7923, 0.1163], ["O", "2i", 0.4068, 0.551, 0.8642], ["O", "2i", 0.4392, 0.8575, 0.7898]], "relaxed_in": "r²SCAN+U+rVV10 (U = 3 eV on Cu)", "starting_structure": "a calculated one from the Materials Project"}, "ground_state": {"method": "r²SCAN+U+rVV10", "program": "our DFT code", "energy_above_hull_meV_per_atom": 0, "magnetic_order": "antiferromagnetic"}, "notes_on_the_results": {"notes": ["The remaining notes are on the crystal's structure and ground state.", "One compound that might be among its lowest competing phases, Yb₃Cu₃(TeO₃)₄Cl₆ (from the Materials Project, space group P2/c, with 56 atoms in its primitive cell), went uncalculated, so the energy above the hull may be too low.", "The electrons with a U may settle in several states, and this is the lowest that a search found in this cell."]}, "run_times": {"this_property": ["Our DFT code, r²SCAN+U+rVV10 single point with density of states (50 atoms, 72 k-points, 231-point k-mesh for the density of states, spin-polarised): 31 min on 16 vCPUs (AMD EPYC)."]}}